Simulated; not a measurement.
{"formula": "Li4GeS4", "space_group": "Pnma", "property": "relaxed structure and ground state", "method": {"name": "revPBE", "program": "dft", "in_general": "The crystal is relaxed with density functional theory in a plane-wave PAW code, using revPBE, a GGA functional, with spin. DFT starts from a learned potential's guess (PET-MAD or PET-OMat) where that lies near the starting structure, and from the starting structure too where the guess goes far. A few collinear magnetic orders are tried wherever a moment survives, and the relaxation keeps the starting symmetry unless such an order lowers it. All this is at 0 K, for perfectly ordered crystals, without zero-point energy, spin–orbit coupling, a Hubbard U or long-range dispersion forces."}, "structure": {"cell": {"a": 14.287, "b": 7.892, "c": 6.309}, "sites": [["Li", "4a", 0, 0, 0], ["Li", "4c", 0.0855, 0.25, 0.3716], ["Li", "8d", 0.1784, 0.5035, 0.8116], ["Ge", "4c", 0.4108, 0.25, 0.8474], ["S", "4c", 0.0616, 0.25, 0.7684], ["S", "4c", 0.4125, 0.25, 0.2028], ["S", "8d", 0.1555, 0.5143, 0.2152]], "relaxed_in": "revPBE", "starting_structure": "a measured one from the Crystallography Open Database", "before_relaxation": {"space_group": "Pnma", "cell": {"a": 14.034, "b": 7.755, "c": 6.15}, "sites": [["Li", "4a", 0, 0, 0], ["Li", "4c", 0.0873, 0.25, 0.3685], ["Li", "8d", 0.1768, 0.5027, 0.8003], ["Ge", "4c", 0.4108, 0.25, 0.8506], ["S", "4c", 0.061, 0.25, 0.7685], ["S", "4c", 0.4129, 0.25, 0.2034], ["S", "8d", 0.1572, 0.5149, 0.2242]]}}, "values": {"volume_Å3_per_atom": 19.76, "density_g_per_cm3": 2.13, "formation_energy_eV_per_atom": -1.036, "band_gap_eV": 2.56, "least_direct_gap_eV": 2.65, "magnetic_order": "none"}, "measured": ["Measured at an unlisted temperature: a = 14.034 Å, b = 7.755 Å and c = 6.150 Å (Solid State Ionics 154, 789, 2002; COD 1531922). The relaxed volume is 6.3% larger. In the measured cell, the relaxed fractional coordinates put every atom within 0.08 Å of its measured place."], "notes_on_the_results": {"notes": ["Relaxed Li₄GeS₄: space group Pnma, 36 atoms in the primitive cell, 19.76 Å³ per atom, 2.13 g/cm³", "Neighbours: Li1 has 6 S (4 at 2.61 and 2 at 2.99 Å) and 2 Li at 2.81 Å [LiS₆ octahedron, uneven bonds, angles 87 to 93°]. Li2 and Li3 have 4 S at 2.44 to 2.62 Å [LiS₄, with angles of 93 to 123°]. Ge has 4 S (1 at 2.24, 2 at 2.25 and 1 at 2.28 Å) [GeS₄ tetrahedron]. S1 has 1 Ge at 2.28 Å and 5 Li (1 at 2.53, 2 at 2.61 and 2 at 2.62 Å). S2 has 1 Ge at 2.24 Å and 5 Li (2 at 2.44, 1 at 2.52 and 2 at 2.99 Å). S3 has 1 Ge at 2.25 Å and 4 Li at 2.45 to 2.61 Å. The shortest Li–Ge distance is 3.06 Å.", "Formation energy: −1.036 eV per atom, from bcc Li (space group Im-3m), Ge (space group Fd-3m) and orthorhombic S₈ (space group Fddd).", "Magnetism: no moments survive from a start with parallel spins.", "Band gap (revPBE): 2.56 eV, indirect, from Γ to a point near k = (0, 0, 0.34). The least direct gap is 2.65 eV, at a point near k = (0, 0, 0.35). Here k is in the reciprocal axes of the conventional cell."]}, "run_times": {"this_calculation": ["The learned potential PET-MAD, first guess at the structure, which DFT may not use (36 atoms): 14 s on 4 vCPUs (Intel Xeon).", "revPBE single point (36 atoms, 18 k-points, spin-polarised): 29 s on 4 vCPUs (AMD EPYC).", "revPBE single point (36 atoms, 60 k-points): 16 s on 16 vCPUs (Intel Xeon).", "revPBE relaxation (36 atoms, 18 k-points, 6 steps): 8 s on 16 vCPUs (AMD EPYC).", "revPBE single point with band energies, 2 runs (36 atoms, 18 k-points): 5 s (bands at 12 k-points) and 9 s (bands at 36 k-points) on 16 vCPUs (AMD EPYC).", "Together these used 13 vCPU-minutes."]}}